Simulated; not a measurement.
{"series": "ScCpCl* (Cp is cyclopentadienyl, C5H5), on the clean faces of conductors", "what_changes": "the face", "about": "These values are gathered from the members' own records, and the series may have further members that aren't given here. A pair of members is compared in the methods that have both. The methods disagree on it if two put it in opposite orders, each by more than any stated margin, and it's otherwise too close to tell if one is within that margin. Signs are counted likewise. A percentage is null where the mean size is within the margin. Agreement between methods doesn't show that they're right.", "quantities": [{"quantity": "the energy of Sc(solid) + 5 CH4(g) + HCl(g) → ScCpCl* + 8 H2(g), in eV", "methods_and_checks": ["Plane-wave PAW DFT. rev-vdW-DF2 made the structures and vibrations, from starts that learned potentials proposed, and r²SCAN+rVV10, optB88-vdW and RPBE are single points on those structures. optB88-vdW is close kin to rev-vdW-DF2, so their agreement shows little, and RPBE has no dispersion, so it binds large fragments too weakly. A star marks what is adsorbed. Each fragment is alone in its cell on a clean face, where a film that grows is crowded and rough. Energies are electronic, with no zero-point energy unless they say so. Against 9 binding energies of H, O and small molecules on Ru, Rh and Ir, derived from measurements, the mean absolute error was 0.33 eV (29% of the mean size) in rev-vdW-DF2, 0.49 (43%) in r²SCAN+rVV10, 0.33 (29%) in optB88-vdW and 0.29 (25%) in RPBE. In rev-vdW-DF2, all of them were too strong. RPBE's error is mostly that of NH₃ and two alkanes, which it binds too weakly or not at all. In rev-vdW-DF2, 7 differences between them of over 0.2 eV (0.61 on average) were 25% off, and 100% had the right sign. So rev-vdW-DF2 missed our pass mark (0.2 eV and 25%, with differences under 50% off and 85% right in sign). Trends between faces are barely tested. No measured case had a halogen, a precursor or a large ligand, or was on Mo or a compound. In all 26 whole reactions that were checked against tabulated enthalpies (of metal halides, carbonyls and RuO₄), all four methods put the way from the gaseous precursor to the film too far uphill, by a mean 1.6 to 1.9 eV a molecule (47% to 57% of the mean size). Their spread doesn't show this error, and how it's shared among the steps is unknown."], "members": [{"member": "Al₃Sc(111)", "rev-vdW-DF2": 1.11, "r²SCAN+rVV10": 1.52, "optB88-vdW": 0.95, "RPBE": 2.58}, {"member": "ScSi(010)", "rev-vdW-DF2": 1.2, "r²SCAN+rVV10": 1.59, "optB88-vdW": 0.99, "RPBE": 2.91}], "agreement": {"margin": 0.05, "all methods but RPBE": {"on_each_member's_sign": {"agree": 2, "disagree": 0}, "on_each_pair's_order": {"agree": 0, "disagree": 0, "too_close_to_tell": 1}}, "all methods": {"on_each_member's_sign": {"agree": 2, "disagree": 0}, "on_each_pair's_order": {"agree": 0, "disagree": 0, "too_close_to_tell": 1}}, "r²SCAN+rVV10 against rev-vdW-DF2": {"on_each_member's_sign": {"agree": 2, "disagree": 0}, "on_each_pair's_order": {"agree": 1, "disagree": 0}, "mean_difference": 0.4, "mean_absolute_difference_as_percent_of_the_mean_size": 34.6, "mean_absolute_difference_in_changes_between_members_as_percent_of_their_mean_size": 22.2}, "optB88-vdW against rev-vdW-DF2": {"on_each_member's_sign": {"agree": 2, "disagree": 0}, "on_each_pair's_order": {"agree": 0, "disagree": 0, "too_close_to_tell": 1}, "mean_difference": -0.185, "mean_absolute_difference_as_percent_of_the_mean_size": 16.0, "mean_absolute_difference_in_changes_between_members_as_percent_of_their_mean_size": 55.6}, "RPBE against rev-vdW-DF2": {"on_each_member's_sign": {"agree": 2, "disagree": 0}, "on_each_pair's_order": {"agree": 1, "disagree": 0}, "mean_difference": 1.59, "mean_absolute_difference_as_percent_of_the_mean_size": 137.7, "mean_absolute_difference_in_changes_between_members_as_percent_of_their_mean_size": 266.7}}}]}